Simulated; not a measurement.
{"formula": "HfNb2Mo3", "space_group": "P4/mmm", "property": "plasma frequency and Fermi velocity", "method": {"name": "r²SCAN", "program": "The DFT code and BoltzTraP2 26.3.1", "known_error": "In our tests on 28 metals, its plasma frequencies missed the measured ones by 13% in the median and were mostly too high, most of all in the magnets Fe and FeSn, at 1.7 and 2.6 times the measured."}, "notes": ["BoltzTraP2 interpolated the bands from 1200 irreducible k-points. The sums over the Fermi surface are at 300 K, without spin–orbit coupling. The plasma frequency is Drude's, unscreened. All electrons are taken to have one mean free path λ, which isn't calculated. Correlations that make electrons heavier are left out."], "structure": {"cell": {"a": 3.236, "c": 9.82}, "sites": [["Hf", "1a", 0, 0, 0], ["Nb", "2g", 0, 0, 0.3351], ["Mo", "1d", 0.5, 0.5, 0.5], ["Mo", "2h", 0.5, 0.5, 0.1772]], "relaxed_in": "r²SCAN", "starting_structure": "a calculated one from the Alexandria database"}, "values": {"plasma_frequency_eV": 6.81, "rms_fermi_velocity_1e5_m_per_s": 5.59, "resistivity_times_mean_free_path_1e-16_ohm_m2": 6.63, "lowest_plasma_frequency_eV": 5.68, "highest_plasma_frequency_eV": 7.31, "resistivity_times_mean_free_path_along_best_axis_1e-16_ohm_m2": 5.79, "resistivity_times_mean_free_path_along_worst_axis_1e-16_ohm_m2": 9.33}, "ground_state": {"method": "r²SCAN", "program": "dft", "energy_above_hull_meV_per_atom": 66, "magnetic_order": "none"}, "notes_on_the_results": {"notes": ["The plasma frequency is 7.31 eV in the ab plane and 5.68 along c, with a root mean square of 6.81. On their own k-mesh, these sums have 0.97 states per eV and atom at the Fermi level.", "The resistivity times λ is 5.79 × 10⁻¹⁶ Ω m² in the ab plane and 9.33 along c, with a harmonic mean of 6.63."]}, "run_times": {"this_property": ["r²SCAN single point with band energies, 5 runs (6 atoms, 432 k-points): from 19 s (bands at 84 k-points) to 38 s (bands at 320 k-points) on 4 vCPUs (Intel Xeon), summing to 2.5 min.", "r²SCAN single point with band energies, 2 runs (6 atoms, 432 k-points): 8 s (bands at 480 k-points) and 23 s (bands at 1,200 k-points) on 16 vCPUs (Intel Xeon).", "BoltzTraP2, band interpolation and Boltzmann transport, 4 runs (6 atoms, 9 bands): from 6 s (84 irreducible k-points) to 14 s (1,200 irreducible k-points) on 4 vCPUs (AMD EPYC), summing to 37 s.", "Together these used 21 vCPU-minutes."]}}